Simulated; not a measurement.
{"subject": "A step of wet etching: the Si–O bond of Si(OH)₂–O in the ring Si(OH)₂O(SiH₂O)₄, attacked in water by F⁻ with NH₄⁺, with 3 further water molecules", "context": "The cluster is a free molecule that stands for one site of SiO₂, with no lattice to hold it. The etchant is met in ammonium fluoride. Clusters and etchants are crossed systematically, so this needn't be a workable etch, and one step's rate isn't a film's etch rate.", "cluster_smiles": "O[Si:1]1(O)O[SiH2]O[SiH2]O[SiH2]O[SiH2][O:2]1", "etchant_smiles": "[F-:3].[NH4+]", "numbered_atoms": "1 is the centre, 2 leaves it, and 3 or an atom like it attacks. Protons on N, O, S and halogens are free to move, so the names are of the starting forms.", "total_charge": 0, "method": {"search": "A learned potential (OrbMol-v2), with a correction for the solvent that we fitted to DFT, searched at random for the complexes, intermediates and saddles, with protons passing directly or by way of the other molecules. It kept only paths on which the named etchant breaks the named bond, though a water may bind the centre too, and which leave the cluster's other bonds whole. So an attack by another of the molecules, on another bond or on a capping group may be faster. Most of that search ran on a quicker network that we taught to copy the potential, which then refined the lowest. All structures are closed shells, so no path by way of radicals, or of the solid's own electrons and holes, was searched.", "structures_and_vibrations": "B3LYP-D4 in PySCF, in a C-PCM continuum of water with SMD's radii (but at least 2 Å for metals), then converged the lowest candidates, followed each saddle downhill to both its ends by relaxations in short steps, and gave the vibrations, by differences of its forces. Its basis is def2-SVP on H to F, and def2-TZVP on heavier atoms without the main groups' f functions, with diffuse functions on N, chalcogens and halogens. Every structure, vibration and energy here is from DFT or beyond. ", "energies": "Final energies are single points by PySCF, in the def2-TZVPD basis with density fitting, in SMD's continuum of water at 25 °C, with SMD18's radii for Br and I and at least 2 Å for each metal. Elements past Kr have def2's scalar-relativistic core potentials, and there is no other relativity, no spin–orbit coupling and no counterpoise correction. The second continuum is C-PCM, with 1.2 times the van der Waals radii (1.32 Å for H, and at least 2.4 Å for metals) and no surface tensions. The values in a vacuum are on the same structures. There most ions with two or more negative charges don't bind their last electrons, which only the basis holds in. CCSD(T) is a composite estimate of its basis limit in a vacuum, with ωB97M-V's solvation energy added: Hartree–Fock in quadruple zeta, MP2's correlation extrapolated from triple and quadruple zeta (both by PySCF), and Psi4's DLPNO-CCSD(T) less its local MP2 in triple zeta, with its normal cut-offs, but for a tight one on pairs and looser ones on triples. The bases are jun-cc-pV(n+d)Z for H, B to F and Al to Cl, cc-pwCVnZ for the d block, and aug-cc-pwCVnZ less its highest diffuse shell for the heavier p block, with core potentials from Cu on. The d block's outer cores and the heavier p block's d shells are correlated, and other cores are frozen. On 14 small reactions of ours, the local approximation was 0.014 eV (0.6% of their mean size) from canonical CCSD(T) on average, and at most 0.04 eV (3%), and bound every complex a little too weakly.", "charges_and_bond_orders": "Charges, Wiberg's bond orders (both in intrinsic atomic orbitals) and frontier levels are ωB97M-V's in SMD. Atoms are numbered by their lines in that point's own structure, and angles are in degrees.", "free_energies": "A free energy adds to each method's energy the zero-point and thermal terms of a rigid rotor and harmonic oscillator, with Grimme's free-rotor entropy for soft modes, at 1 mol/L. Each state is the lowest arrangement that was found for it, with no symmetry number or entropy of conformers, so values are for one bond. Changes of conformer and of hydrogen bonds, the moves of protons away from an intermediate's centre or within the reactants' and products' complexes, and a metal's uptake of water are all taken to be fast.", "barriers_and_rates": "The barrier is the largest rise in free energy along the path, from the separate reactants, their complex, or any intermediate that is reached before that rise's top. B3LYP-D4, with estimated thermal terms, judges which minima off the path are so reached. But where such a minimum seemed deep enough to raise the barrier, and its way in lay within about 30 kJ/mol of that top, ωB97M-V at 25 °C settles it for all methods. Every method's barrier is along the path that is lowest by ωB97M-V, which needn't be its own lowest. Rates are Eyring's, with no tunnelling or recrossing. The continuum is that of pure water at 25 °C at every temperature, which is a rough stand-in for a hot or concentrated bath, and its own entropy is counted in the energy. Bringing molecules together costs a gas's entropy here, so a barrier from the separate reactants probably grows too fast with temperature, by roughly 15 kJ/mol in 100 K, and these rates give no reliable activation energy."}, "known_errors": "These calculations missed their check against measurements, in every method. On 31 measured rates of molecules in water, ωB97M-V's barriers are 13 kJ/mol (17%) off on average, which is over a hundredfold in rate. It orders 49 of 53 clearly different pairs of molecules' rates rightly, but its differences are about as far off as the measured ones are large. Against 19 etch rates of Si, Ge and their compounds, each taken as one site's barrier, it's 27 kJ/mol (30%) off, and orders only 16 of 21 clear pairs rightly, so it doesn't predict selectivities. Its 22 activation energies are 30 kJ/mol (51%) too low on average. No molecule tested an oxidation, fluoride's attack on Si, or any bond of Si or Ge but Si–O, and nothing tested HfO₂, ZrO₂, a low-k film or any III–V compound but AlN. For Si–O bonds, ωB97M-V's barriers are 13 kJ/mol (19%) too high on average for four methylsiloxanes with H₃O⁺ and OH⁻, but 30 (30%) too low against six etch rates of silica. In our own tests, three new searches in place of the one, with an earlier and less thorough way of following them up, moved 102 barriers by 4 kJ/mol (6%) on average, 13 of them by over 10, and by at most 26. Converging and vibrating the structures again in a triple-zeta basis on every atom moved 21 smaller cases' barriers by 1.2 kJ/mol (1.4%) on average, and by at most 4. The forces leave out the grid's response. Adding it, on a finer grid, moved 34 structures' free energies by 0.3 kJ/mol on average (0.4% of a typical barrier), and by at most 3.", "separate_reactants": {"about": "The zero of every level is the cluster alone at 1 mol/L, and the etchant together with its waters at 1 mol/L, each in the continuum. That leaves out the coming together of F⁻ and NH₄⁺ from a dilute bath, whose free energy is −6 kJ/mol by ωB97M-V at 1 mol/L, from three waters round each. The etchant's waters are arranged as in a further search, for forms with fewer hydrogen bonds, whose softer vibrations lower the free energy. ", "cluster": {"centre": "Si2", "centre's_charge": 1.96, "centre's_neighbours": [{"atoms": "Si2–O12", "group": "O(Si), which leaves", "length_ang": 1.628, "bond_order": 0.71, "charge": -1.02, "hydrogen_bonds_accepted": 0}, {"atoms": "Si2–O1", "group": "OH", "length_ang": 1.634, "bond_order": 0.75, "charge": -0.91, "hydrogen_bonds_accepted": 0, "angle_from_the_leaving_atom": 110}, {"atoms": "Si2–O3", "group": "OH", "length_ang": 1.625, "bond_order": 0.77, "charge": -0.91, "hydrogen_bonds_accepted": 0, "angle_from_the_leaving_atom": 111}, {"atoms": "Si2–O4", "group": "O(Si)", "length_ang": 1.622, "bond_order": 0.71, "charge": -1.02, "hydrogen_bonds_accepted": 0, "angle_from_the_leaving_atom": 109}], "highest_filled_eV": -10.848, "lowest_empty_eV": 0.76}, "etchant_with_its_waters": {"molecules": "F⁻ + NH₄⁺ + 3 H₂O", "highest_filled_eV": -11.274, "imaginary_modes_counted_as_real_per_cm": ["50i", "33i", "23i", "15i"]}}, "mechanism": "associative: the centre takes a new group, and the bond breaks afterwards", "lowest_path_found": [{"point": "the reactants' complex", "molecules": "Si₅H₁₀O₇ + F⁻ + NH₄⁺ + 3 H₂O", "free_energy_at_25_C_kJ_per_mol": {"ωB97M-V": 15.7, "PBE0-D3(BJ)": 8.9, "r²SCAN-D4": 7.2, "LC-ωPBE-D3(BJ)": 17.8, "ωB97M-V in C-PCM": 9.7}, "energy_without_thermal_terms_by_ωB97M-V_kJ_per_mol": -68.1, "centre": "Si2", "centre's_charge": 1.92, "centre's_neighbours": [{"atoms": "Si2–O12", "group": "O(Si), which leaves", "length_ang": 1.637, "bond_order": 0.7, "charge": -1.01, "hydrogen_bonds_accepted": 0}, {"atoms": "Si2–O1", "group": "OH", "length_ang": 1.615, "bond_order": 0.82, "charge": -0.95, "hydrogen_bonds_accepted": 0, "angle_from_the_leaving_atom": 110}, {"atoms": "Si2–O3", "group": "OH", "length_ang": 1.636, "bond_order": 0.73, "charge": -0.9, "hydrogen_bonds_accepted": 1, "angle_from_the_leaving_atom": 109}, {"atoms": "Si2–O4", "group": "O(Si)", "length_ang": 1.626, "bond_order": 0.72, "charge": -1.01, "hydrogen_bonds_accepted": 0, "angle_from_the_leaving_atom": 110}]}, {"point": "saddle 1", "what": "Between the two ends of its descents, Si2–F13 forms.", "unstable_mode_per_cm": "160i", "that_mode_mostly_changes": ["Si2–F13"], "free_energy_at_25_C_kJ_per_mol": {"ωB97M-V": 44.7, "PBE0-D3(BJ)": 47.6, "r²SCAN-D4": 42.0, "LC-ωPBE-D3(BJ)": 52.1, "ωB97M-V in C-PCM": 39.9}, "energy_without_thermal_terms_by_ωB97M-V_kJ_per_mol": -44.7, "centre": "Si2", "centre's_charge": 1.9, "centre's_neighbours": [{"atoms": "Si2–O12", "group": "O(Si), which leaves", "length_ang": 1.68, "bond_order": 0.62, "charge": -1.03, "hydrogen_bonds_accepted": 0}, {"atoms": "Si2–O1", "group": "OH", "length_ang": 1.641, "bond_order": 0.75, "charge": -0.9, "hydrogen_bonds_accepted": 0, "angle_from_the_leaving_atom": 98}, {"atoms": "Si2–O3", "group": "OH", "length_ang": 1.65, "bond_order": 0.74, "charge": -0.91, "hydrogen_bonds_accepted": 0, "angle_from_the_leaving_atom": 98}, {"atoms": "Si2–O4", "group": "O(Si)", "length_ang": 1.646, "bond_order": 0.68, "charge": -1.01, "hydrogen_bonds_accepted": 0, "angle_from_the_leaving_atom": 100}, {"atoms": "Si2–F13", "group": "F", "length_ang": 2.215, "bond_order": 0.21, "charge": -0.65, "hydrogen_bonds_accepted": 2, "angle_from_the_leaving_atom": 177}]}, {"point": "intermediate 1", "what": "an adduct", "molecules": "Si₅H₁₀O₇F⁻ + NH₄⁺ + 3 H₂O", "free_energy_at_25_C_kJ_per_mol": {"ωB97M-V": 25.4, "PBE0-D3(BJ)": 29.4, "r²SCAN-D4": 24.1, "LC-ωPBE-D3(BJ)": 32.6, "ωB97M-V in C-PCM": 18.4}, "energy_without_thermal_terms_by_ωB97M-V_kJ_per_mol": -62.6, "centre": "Si2", "centre's_charge": 1.89, "centre's_neighbours": [{"atoms": "Si2–O12", "group": "O(Si), which leaves", "length_ang": 1.764, "bond_order": 0.53, "charge": -1.02, "hydrogen_bonds_accepted": 1}, {"atoms": "Si2–O1", "group": "OH", "length_ang": 1.686, "bond_order": 0.67, "charge": -0.86, "hydrogen_bonds_accepted": 1, "angle_from_the_leaving_atom": 90}, {"atoms": "Si2–O3", "group": "OH", "length_ang": 1.683, "bond_order": 0.68, "charge": -0.87, "hydrogen_bonds_accepted": 1, "angle_from_the_leaving_atom": 92}, {"atoms": "Si2–O4", "group": "O(Si)", "length_ang": 1.673, "bond_order": 0.65, "charge": -1.01, "hydrogen_bonds_accepted": 0, "angle_from_the_leaving_atom": 91}, {"atoms": "Si2–F13", "group": "F", "length_ang": 1.734, "bond_order": 0.48, "charge": -0.65, "hydrogen_bonds_accepted": 0, "angle_from_the_leaving_atom": 178}]}, {"point": "saddle 2", "what": "Between the two ends of its descents, Si2–O12 breaks.", "unstable_mode_per_cm": "184i", "that_mode_mostly_changes": ["Si2–O12"], "free_energy_at_25_C_kJ_per_mol": {"ωB97M-V": 66.5, "PBE0-D3(BJ)": 67.4, "r²SCAN-D4": 59.7, "LC-ωPBE-D3(BJ)": 75.8, "ωB97M-V in C-PCM": 61.2}, "energy_without_thermal_terms_by_ωB97M-V_kJ_per_mol": -23.0, "centre": "Si2", "centre's_charge": 1.94, "centre's_neighbours": [{"atoms": "Si2–O12", "group": "O(Si), which leaves", "length_ang": 2.349, "bond_order": 0.21, "charge": -1.03, "hydrogen_bonds_accepted": 2}, {"atoms": "Si2–O1", "group": "OH", "length_ang": 1.642, "bond_order": 0.76, "charge": -0.89, "hydrogen_bonds_accepted": 0, "angle_from_the_leaving_atom": 80}, {"atoms": "Si2–O3", "group": "OH", "length_ang": 1.637, "bond_order": 0.75, "charge": -0.89, "hydrogen_bonds_accepted": 1, "angle_from_the_leaving_atom": 85}, {"atoms": "Si2–O4", "group": "O(Si)", "length_ang": 1.631, "bond_order": 0.7, "charge": -1.01, "hydrogen_bonds_accepted": 0, "angle_from_the_leaving_atom": 84}, {"atoms": "Si2–F13", "group": "F", "length_ang": 1.647, "bond_order": 0.56, "charge": -0.62, "hydrogen_bonds_accepted": 0, "angle_from_the_leaving_atom": 175}]}, {"point": "the products' complex", "molecules": "Si₅H₁₀O₇F⁻ + NH₄⁺ + 3 H₂O", "free_energy_at_25_C_kJ_per_mol": {"ωB97M-V": 38.8, "PBE0-D3(BJ)": 31.0, "r²SCAN-D4": 27.3, "LC-ωPBE-D3(BJ)": 45.1, "ωB97M-V in C-PCM": 30.6}, "energy_without_thermal_terms_by_ωB97M-V_kJ_per_mol": -45.4, "centre": "Si2", "centre's_charge": 1.93, "centre's_neighbours": [{"atoms": "Si2–O12", "group": "OH(Si), which leaves", "length_ang": 3.541, "bond_order": 0, "charge": -0.93, "hydrogen_bonds_accepted": 1}, {"atoms": "Si2–O1", "group": "O", "length_ang": 1.578, "bond_order": 0.96, "charge": -1.06, "hydrogen_bonds_accepted": 2}, {"atoms": "Si2–O3", "group": "OH", "length_ang": 1.633, "bond_order": 0.75, "charge": -0.94, "hydrogen_bonds_accepted": 0}, {"atoms": "Si2–O4", "group": "O(Si)", "length_ang": 1.642, "bond_order": 0.68, "charge": -1.02, "hydrogen_bonds_accepted": 0}, {"atoms": "Si2–F13", "group": "F", "length_ang": 1.628, "bond_order": 0.59, "charge": -0.6, "hydrogen_bonds_accepted": 0}]}], "barrier": {"at_25_C_kJ_per_mol": {"ωB97M-V": 66.5, "PBE0-D3(BJ)": 67.4, "r²SCAN-D4": 59.7, "LC-ωPBE-D3(BJ)": 75.8, "ωB97M-V in C-PCM": 61.2}, "range_over_the_methods_kJ_per_mol": 16.1, "that_range_as_percent_of_ωB97M-V's_barrier": 24, "by_ωB97M-V_it_runs": "from the separate reactants to saddle 2", "its_parts_by_ωB97M-V_kJ_per_mol": {"energy_in_a_vacuum": -110.6, "the_continuum": 87.6, "zero_point_energy": 18.1, "thermal_enthalpy": -8.2, "minus_T_times_entropy": 79.6}, "the_same_rise_by_the_structures'_B3LYP-D4_kJ_per_mol": 75.3}, "rates": [{"celsius": 25, "barrier_by_ωB97M-V_kJ_per_mol": 66.5, "log10_of_the_rate_per_second_with_1_mol_per_L_of_etchant_with_its_parts_together": {"ωB97M-V": 1.1, "PBE0-D3(BJ)": 1.0, "r²SCAN-D4": 2.3, "LC-ωPBE-D3(BJ)": -0.5, "ωB97M-V in C-PCM": 2.1}}, {"celsius": 80, "barrier_by_ωB97M-V_kJ_per_mol": 80.1, "log10_of_the_rate_per_second_with_1_mol_per_L_of_etchant_with_its_parts_together": {"ωB97M-V": 1.0, "PBE0-D3(BJ)": 0.9, "r²SCAN-D4": 2.0, "LC-ωPBE-D3(BJ)": -0.4, "ωB97M-V in C-PCM": 1.8}}], "net_reaction": {"about": "That bond's reaction with the neutral reagent, between separate molecules in the continuum with no explicit water, each at 1 mol/L but for water, which is pure. Against eight measured equilibria, ωB97M-V's net reactions are 28 kJ/mol (109%) too favourable for the four in which HF replaces a borate's OH, and 6 (47%) off on average for the rest. Against the NBS tables (Wagman et al., J. Phys. Chem. Ref. Data 11, Suppl. 2, 1982), ωB97M-V in SMD hydrates a lone HF 14 kJ/mol (43%) too weakly, and a water 4 kJ/mol (16%) too strongly, which by itself makes the side with HF too high.", "smiles": "F + O[Si]1(O)O[SiH2]O[SiH2]O[SiH2]O[SiH2]O1 >> O[SiH2]O[SiH2]O[SiH2]O[SiH2]O[Si](O)(O)F", "free_energy_at_25_C_kJ_per_mol": {"ωB97M-V": -9.8, "PBE0-D3(BJ)": -8.6, "r²SCAN-D4": -14.4, "LC-ωPBE-D3(BJ)": -6.9, "CCSD(T)": -6.5, "ωB97M-V in C-PCM": -8.6}, "energy_without_thermal_terms_by_ωB97M-V_kJ_per_mol": -48.4}, "starts_in_the_search": 10058, "series": ["Si(OH)₂ in a ring of O and SiH₂, in which what changes is the ring's size", "Si(OH)₂–O in the ring Si(OH)₂O(SiH₂O)₄ with each etchant"], "structures_ang": {"the separate cluster": ["O -0.365 1.023 1.931", "Si 0.872 1.494 0.974", "O 1.691 2.681 1.723", "O 1.939 0.295 0.734", "Si 2.271 -1.304 0.605", "O 0.891 -2.122 0.268", "Si -0.700 -2.386 0.527", "O -1.535 -1.003 0.171", "Si -2.364 -0.320 -1.086", "O -1.320 0.528 -2.017", "Si -0.085 1.610 -2.015", "O 0.297 1.988 -0.466", "H -1.011 0.399 1.554", "H 1.243 3.515 1.929", "H 3.207 -1.499 -0.515", "H 2.822 -1.783 1.888", "H -1.144 -3.466 -0.373", "H -0.935 -2.683 1.951", "H -3.366 0.586 -0.496", "H -2.961 -1.382 -1.917", "H -0.524 2.843 -2.692", "H 1.077 0.986 -2.677"], "the reactants' complex": ["O -0.489 0.832 2.588", "Si -0.240 1.162 1.027", "O -0.470 -0.110 0.024", "O -1.321 2.300 0.600", "Si -2.345 2.862 -0.546", "O -2.672 1.691 -1.643", "Si -2.059 0.724 -2.815", "O -0.501 1.123 -3.106", "Si 1.112 0.893 -3.015", "O 1.743 1.831 -1.834", "Si 2.388 2.073 -0.351", "O 1.278 1.732 0.806", "F 0.594 -1.236 3.518", "N -0.458 -3.035 1.877", "O 2.817 -1.237 2.166", "O -2.651 -1.672 0.598", "O 1.476 -1.901 -0.076", "H -0.050 0.013 2.992", "H 0.260 -0.789 -0.062", "H -3.614 3.238 0.103", "H -1.708 4.012 -1.222", "H -2.828 0.975 -4.050", "H -2.165 -0.687 -2.397", "H 1.700 1.328 -4.296", "H 1.400 -0.529 -2.734", "H 3.550 1.180 -0.162", "H 2.765 3.495 -0.243", "H -0.077 -2.357 2.597", "H 0.225 -3.101 1.110", "H -0.607 -3.959 2.293", "H -1.350 -2.671 1.483", "H 2.005 -1.198 2.745", "H 3.170 -0.334 2.158", "H -3.018 -2.087 -0.197", "H -1.952 -1.061 0.269", "H 2.013 -1.857 -0.881", "H 2.078 -1.643 0.674"], "saddle 1": ["O 0.940 -1.679 -0.126", "Si -0.672 -1.817 -0.400", "O -1.445 -3.263 -0.217", "O -1.581 -0.470 -0.136", "Si -2.353 0.653 -1.031", "O -1.277 1.639 -1.788", "Si 0.092 2.513 -1.624", "O 1.367 1.511 -1.310", "Si 2.383 0.538 -2.182", "O 1.517 -0.487 -3.106", "Si 0.537 -1.803 -3.224", "O -0.614 -1.810 -2.079", "F -0.802 -1.946 1.807", "N 1.541 1.360 1.663", "O 1.533 -1.310 2.623", "O -1.015 2.187 2.411", "O -2.267 -0.153 3.001", "H 1.269 -1.596 0.790", "H -1.591 -3.461 0.721", "H -3.185 0.033 -2.081", "H -3.167 1.465 -0.104", "H 0.330 3.224 -2.894", "H -0.019 3.425 -0.469", "H 3.167 1.391 -3.099", "H 3.244 -0.167 -1.218", "H 1.385 -3.013 -3.127", "H -0.127 -1.726 -4.541", "H 1.614 1.325 0.635", "H 0.584 1.706 1.930", "H 1.677 0.408 2.057", "H 2.255 1.995 2.031", "H 0.597 -1.634 2.527", "H 2.023 -1.986 3.115", "H -1.528 1.357 2.599", "H -1.499 2.634 1.700", "H -1.750 -0.849 2.510", "H -3.162 -0.195 2.632"], "intermediate 1": ["O 0.830 0.044 -0.504", "Si 0.009 -1.045 0.488", "O -0.986 -2.256 -0.124", "O 0.276 -0.948 2.137", "Si 1.480 -1.284 3.179", "O 2.872 -0.528 2.732", "Si 3.485 0.731 1.886", "O 2.443 1.986 1.906", "Si 1.185 2.899 1.399", "O -0.232 2.240 1.853", "Si -1.562 1.293 1.671", "O -1.337 0.089 0.598", "F 1.329 -2.156 0.312", "N -1.732 -0.474 -3.379", "O -3.447 -0.065 -1.172", "O -0.230 1.689 -2.362", "O -0.429 -2.936 -2.732", "H 0.177 1.143 -1.642", "H -1.922 -2.016 -0.161", "H 1.068 -0.765 4.501", "H 1.768 -2.731 3.255", "H 4.732 1.154 2.552", "H 3.734 0.310 0.491", "H 1.304 4.206 2.078", "H 1.246 3.054 -0.068", "H -1.922 0.793 3.015", "H -2.655 2.143 1.145", "H -1.101 0.337 -3.193", "H -0.564 -2.786 -1.765", "H -2.119 -0.416 -4.325", "H -1.208 -1.368 -3.259", "H -4.021 -0.768 -0.834", "H -2.496 -0.429 -2.669", "H -2.710 0.003 -0.518", "H 0.517 2.095 -2.825", "H 0.533 -2.949 -2.851", "H 1.682 -0.290 -0.818"], "saddle 2": ["O 1.692 -1.658 1.144", "Si 1.524 -0.450 0.044", "O 0.598 -0.625 -1.295", "O 1.762 1.072 0.578", "Si 2.223 2.594 0.212", "O 1.302 3.189 -1.007", "Si -0.125 3.224 -1.805", "O -1.363 2.951 -0.755", "Si -1.807 3.297 0.798", "O -0.982 2.347 1.830", "Si -0.734 0.794 2.368", "O -0.529 -0.259 1.169", "F 2.965 -0.722 -0.707", "N 0.416 -4.174 -0.044", "O 0.688 -3.038 -2.623", "O -2.042 -0.031 -0.994", "O -1.633 -2.699 1.157", "H 0.940 -1.713 1.753", "H -0.367 -0.416 -1.266", "H 2.035 3.423 1.417", "H 3.626 2.610 -0.249", "H -0.167 2.156 -2.820", "H -0.271 4.565 -2.404", "H -3.258 3.036 0.890", "H -1.471 4.704 1.098", "H -1.939 0.441 3.169", "H 0.437 0.879 3.277", "H 0.535 -3.865 -1.037", "H -0.403 -3.672 0.384", "H 0.277 -5.188 -0.003", "H 1.259 -3.917 0.481", "H 0.720 -2.125 -2.253", "H 1.548 -3.169 -3.049", "H -2.108 0.919 -1.181", "H -1.646 -0.076 -0.080", "H -1.264 -1.771 1.189", "H -2.436 -2.633 0.617"], "the products' complex": ["O 1.606 -1.112 -1.013", "Si 0.723 -0.269 -2.012", "O -0.895 -0.458 -1.901", "O 1.093 1.329 -1.936", "Si 0.612 2.848 -2.282", "O -0.960 3.069 -1.870", "Si -2.195 2.684 -0.868", "O -1.619 2.017 0.513", "Si -0.651 2.223 1.817", "O 0.909 2.319 1.341", "Si 2.397 1.613 1.307", "O 2.294 -0.009 1.151", "F 1.026 -0.669 -3.560", "N 0.328 -1.812 2.134", "O -1.917 -1.292 0.457", "O 0.973 -3.476 -0.098", "O -1.709 -3.903 -0.208", "H 2.049 -0.435 0.235", "H -1.283 -0.699 -1.022", "H 1.456 3.782 -1.514", "H 0.719 3.094 -3.736", "H -3.082 1.701 -1.513", "H -2.913 3.935 -0.546", "H -0.844 1.056 2.700", "H -1.007 3.490 2.489", "H 3.059 1.879 2.604", "H 3.141 2.230 0.191", "H 0.209 -2.021 3.129", "H 0.633 -2.653 1.610", "H -0.569 -1.496 1.711", "H 1.050 -1.076 1.993", "H -2.798 -0.976 0.706", "H -2.013 -2.254 0.228", "H 1.647 -4.125 -0.344", "H 1.244 -2.601 -0.524", "H -1.992 -4.095 -1.115", "H -0.721 -3.837 -0.253"]}, "run_times": ["search by a learned potential (OrbMol-v2) plus a model of solvation (37 atoms): 1,111 s on 32 vCPUs (Intel Xeon).", "convergence of saddles, with the descents to their ends, by B3LYP-D4 in C-PCM water, in PySCF, 2 runs (37 atoms): 1,357 to 2,004 s each on 16 vCPUs (AMD EPYC).", "relaxation of the lowest candidates by B3LYP-D4 in C-PCM water, in PySCF, 4 runs (24 to 37 atoms): 393 to 1,165 s each on 16 vCPUs (AMD EPYC).", "vibrations by B3LYP-D4 in C-PCM water, in PySCF, 11 runs (24 to 37 atoms): 524 to 1,842 s each on 32 vCPUs (AMD EPYC, Intel Xeon).", "search by a learned potential (OrbMol-v2) plus a model of solvation, 3 runs (15 to 24 atoms): 397 to 430 s each on 16 vCPUs (AMD EPYC, Intel Xeon).", "relaxation of the lowest candidates by B3LYP-D4 in C-PCM water, in PySCF (22 atoms): 421 s on 8 vCPUs (AMD EPYC).", "vibrations by B3LYP-D4 in C-PCM water, in PySCF (22 atoms): 723 s on 16 vCPUs (AMD EPYC).", "relaxation of the lowest candidates by B3LYP-D4 in C-PCM water, in PySCF, 2 runs (2 to 15 atoms): 12 to 152 s each on 4 vCPUs (AMD EPYC).", "vibrations by B3LYP-D4 in C-PCM water, in PySCF, 2 runs (2 to 15 atoms): 7 to 250 s each on 4 vCPUs (AMD EPYC).", "search by a learned potential (OrbMol-v2) plus a model of solvation (2 atoms): 11 s on 4 vCPUs (AMD EPYC).", "def2-TZVPD single points in PySCF, in four functionals in SMD water, and in ωB97M-V also in C-PCM and a vacuum, 5 runs (37 atoms): 627 to 1,036 s each on 16 vCPUs (AMD EPYC, Intel Xeon).", "def2-TZVPD single points in PySCF, in four functionals in SMD water, and in ωB97M-V also in C-PCM and a vacuum, 3 runs (2 to 22 atoms): 11 to 1,274 s each on 4 vCPUs (AMD EPYC).", "def2-TZVPD single points in PySCF, in four functionals in SMD water, and in ωB97M-V also in C-PCM and a vacuum (24 atoms): 497 s on 8 vCPUs (AMD EPYC)."]}